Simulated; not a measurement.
{"formula": "K6Yb3P5S20", "space_group": "C2/c", "property": "a calculation that gave no result", "of": "the gap and the moments in a hybrid functional", "method": {"name": "a hybrid functional, starting from the crystal as relaxed in r²SCAN+rVV10", "program": "dft", "settings": {"hybrid": "r2SCAN0"}, "in_general": "Bands and any moments are made self-consistent in the hybrid from the ground state's magnetic order, with atoms held and without spin–orbit coupling. The less a crystal screens, the more exact exchange it needs. In our tests against 125 nonmagnetic solids' measured gaps, HSE06 was mostly nearer where PBE0 gave under 5 eV, which averaged 0.5 too wide. PBE0 was nearer above. Beyond 6.5 eV both fell short. The DFT code gives the levels and the moments, and our own scripts find the band edges among them."}, "notes": ["Its times may leave out other runs that it had begun."], "structure": {"cell": {"a": 26.977, "b": 12.537, "c": 25.183, "beta": 118.15}, "sites": [["K", "8f", 0.03, 0.1791, 0.0207], ["K", "8f", 0.0701, 0.2126, 0.2276], ["K", "8f", 0.0722, 0.1989, 0.7312], ["K", "8f", 0.1665, 0.3268, 0.5779], ["K", "8f", 0.1778, 0.4066, 0.3623], ["K", "8f", 0.2152, 0.2949, 0.0743], ["Yb", "8f", 0.0138, 0.486, 0.877], ["Yb", "8f", 0.1286, 0.0084, 0.442], ["Yb", "8f", 0.2334, 0.0387, 0.2454], ["P", "8f", 0.0692, 0.2647, 0.4103], ["P", "8f", 0.0856, 0.2607, 0.9074], ["P", "8f", 0.1263, 0.4505, 0.6915], ["P", "8f", 0.169, -0.0039, 0.5977], ["P", "8f", 0.1808, 0.0311, 0.3414], ["S", "8f", 0.0247, 0.1262, 0.3909], ["S", "8f", 0.0364, 0.1318, 0.8993], ["S", "8f", 0.0453, 0.3602, 0.4612], ["S", "8f", 0.0511, 0.3498, 0.3333], ["S", "8f", 0.0541, 0.3441, 0.8277], ["S", "8f", 0.0684, 0.3597, 0.6229], ["S", "8f", 0.0816, 0.4576, 0.2212], ["S", "8f", 0.0866, 0.3658, 0.9709], ["S", "8f", 0.0945, 0.0485, 0.5313], ["S", "8f", 0.0983, 0.0292, 0.3208], ["S", "8f", 0.1524, 0.2294, 0.4531], ["S", "8f", 0.1627, 0.2023, 0.9309], ["S", "8f", 0.1592, 0.1351, 0.1413], ["S", "8f", 0.1719, 0.4591, 0.163], ["S", "8f", 0.1822, 0.3602, 0.7616], ["S", "8f", 0.1937, 0.0968, 0.7986], ["S", "8f", 0.2007, 0.1679, 0.309], ["S", "8f", 0.2099, 0.1115, 0.661], ["S", "8f", 0.2153, 0.0422, 0.0555], ["S", "8f", 0.2303, 0.0258, 0.4321]], "relaxed_in": "r²SCAN+rVV10", "starting_structure": "a measured one from the Crystallography Open Database"}, "notes_on_the_results": {"notes": ["For this cell, the quick way to the hybrid's levels needs more memory than its run had here, and the other way might outlast the hours that it's given."]}, "run_times": {"this_calculation": ["r²SCAN0 single point, with its SCF unconverged (136 atoms, 3 k-points, spin-polarised): 33 min on 32 vCPUs (AMD EPYC).", "r²SCAN0 single point (136 atoms, 3 k-points, spin-polarised): 14 h on 32 vCPUs (Intel Xeon).", "The DFT code, check of an input that wasn't run, unfinished, 2 runs: 28 to 29 s each on 32 vCPUs (Intel Xeon).", "Together these used 470 vCPU-hours."]}}